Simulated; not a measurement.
{"formula": "AlN", "space_group": "P6_3mc", "property": "point defect", "of": {"defect": "Si on N's site", "site": ["N", "2a", 0, 0, 0.3105]}, "method": {"name": "HSE06 supercell at one k-point, with the atoms held where r²SCAN left them after a search in PBEsol, and corrected for its size", "program": "VASP 6.6.1, with our DFT code for the band gap and the permittivities, and pydefect 0.10.1 for the correction", "known_error": "Only two deep acceptors' levels were checked, which were 0.06 and 0.13 eV deeper than measured."}, "notes": ["The remaining notes are on the crystal's structure and ground state.", "A crystal with this formula and space group has been made, but this one began from another, predicted structure, and needn't have the same arrangement of atoms.", "The gap in r²SCAN is typically 20 to 30% too narrow, by our tests."], "caution": "Some of these results are doubtful; see the notes after them.", "structure": {"cell": {"a": 3.097, "c": 10.034}, "sites": [["Al", "2a", 0, 0, 0], ["Al", "2b", "1/3", "2/3", 0.2489], ["N", "2a", 0, 0, 0.3105], ["N", "2b", "1/3", "2/3", 0.0605]], "relaxed_in": "r²SCAN", "starting_structure": "a calculated one from the Open Quantum Materials Database"}, "values": {"host_band_gap_eV": 5.31, "stable_charges": [3, 2, 1, 0, -1], "further_charges_may_be_stable": true, "transition_levels": [{"charges": "+3/+2", "above_valence_band_eV": 1.36, "below_conduction_band_eV": 3.95}, {"charges": "+2/+1", "above_valence_band_eV": 1.88, "below_conduction_band_eV": 3.42}, {"charges": "+1/0", "above_valence_band_eV": 2.03, "below_conduction_band_eV": 3.27}, {"charges": "0/-1", "above_valence_band_eV": 2.98, "below_conduction_band_eV": 2.33}]}, "ground_state": {"method": "r²SCAN", "program": "our DFT code", "energy_above_hull_meV_per_atom": 13, "magnetic_order": "none"}, "notes_on_the_results": {"notes": ["Charges from +3 to −1 were calculated, in a supercell of 96 atoms whose images lie 10.0 Å apart. There, at one mean-value k-point, away from Γ, VASP relaxed 16 defect structures with PBEsol, and then, with r²SCAN, the best at each charge that the defect held. A relaxation stops, often at its first step in the second functional, once it is predicted to gain under 4 meV more in the first or 8 meV in the second, and that gain is counted. One that runs out of steps may have up to 50 meV left. The size correction (after Kumagai and Oba) uses a static permittivity of 7.9 to 8.5 by axis. Of two sites it is on the one that is lowest at a charge of −1, by 0.19 eV in PBEsol. Its other charges were started only there, and on another site its levels may differ.", "VASP then ran HSE06 on five of the defect's structures and on the perfect cell, with the atoms held. Those are the states that were stable in r²SCAN or might become so, and the hybrid hasn't tested any other charge. The valence-band top is the perfect cell's highest level, moved by r²SCAN's step from its k-point to the true top, and the gap of 5.3 eV is HSE06's by our DFT code.", "As the Fermi level rises through the gap, the defect's charge goes from +3 to +2, then +1, then 0, then −1. (+3/+2) lies 1.36 eV above the valence-band top and 3.95 eV below the conduction-band bottom. (+2/+1) lies 1.88 eV above the valence-band top and 3.42 eV below the conduction-band bottom. (+1/0) lies 2.03 eV above the valence-band top and 3.27 eV below the conduction-band bottom. (0/−1) lies 2.98 eV above the valence-band top and 2.33 eV below the conduction-band bottom.", "Counting from the valence-band top, the study from r²SCAN's energies, in the same gap, has (+3/+2) at 1.35 eV; (+2/+1) at 2.04 eV; (+1/0) at 2.04 eV; (0/−1) at 3.17 eV.", "At a charge of −1, it has 4 Al at 2.19 Å, where N had 4 Al at 1.89 Å. At a charge of 0, with one unpaired electron and 43% of the atoms' spin on one Si, it has 4 Al at 2.20 to 2.25 Å, where N had 4 Al at 1.89 Å. At a charge of +1, it has 1 N at 2.22 Å and 4 Al at 2.25 to 2.46 Å, where N had 4 Al at 1.89 Å, and lies 0.6 Å off the site, and one Al atom has moved 0.8 Å away from the defect's site. At a charge of +2, with one unpaired electron and 45% of the atoms' spin on one Si, it has 1 N at 2.05 Å and 3 Al at 2.28 to 2.36 Å, where N had 4 Al at 1.89 Å (of which 1 Al is now 2.66 Å away), and lies 0.8 Å off the site, and one Al atom has moved 0.9 Å away from the defect's site. At a charge of +3, it has 2 N at 2.02 to 2.07 Å and 2 Al at 2.24 to 2.30 Å, where N had 4 Al at 1.89 Å (of which 2 Al are now 2.73 to 2.77 Å away), and lies 1.1 Å off the site, and one Al atom has moved 1.1 Å away from the defect's site.", "No charge more positive than +3 was calculated, though it may reach one, so a level may be missing. Only the nearest neighbours are listed, so longer bonds may be left out.", "The charge +1 is stable by only 0.07 eV, which is within this method's error, so it may not be stable at all. HSE06 often makes so wide a gap too narrow, by a few tenths of an eV or, in the widest, by over 2 eV, so levels may lie further from one edge or both than is given, and one just inside the true gap may be missed.", "The remaining notes are on the crystal's structure and ground state.", "The crystal lies 13 meV per atom above another structure of this formula, a measured one (COD 9008860) in space group P6_3mc too but with its atoms arranged differently."]}, "run_times": {"this_property": ["Our DFT code, r²SCAN single point (8 atoms, 192 k-points): 7 s on 4 vCPUs (AMD EPYC).", "Our DFT code, HSE06 single point (8 atoms, 72 k-points): 8 s on 16 vCPUs (AMD EPYC).", "Our DFT code, r²SCAN single point with band energies (8 atoms, 300 k-points, bands at 4 k-points): 7 s on 4 vCPUs (AMD EPYC).", "Our DFT code, r²SCAN DFPT Γ-point phonons, permittivity and Born charges with their ground state (8 atoms, 192 k-points, further k-points of its own for the field's response): 11 s on 16 vCPUs (AMD EPYC).", "pydefect, finite-size charge corrections, 21 runs: 2 to 3 s each on 4 vCPUs (AMD EPYC), summing to 48 s.", "Its runs, timed or not, include those on the perfect crystal, and the semilocal search for the defect's structures."]}}